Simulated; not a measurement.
{"molecule": "VCpF", "what": "How (cyclopentadienyl)fluorovanadium ionises, takes up an electron and breaks into ions, in the gas", "formula": "C5H5FV", "ligands": {"Cp": "cyclopentadienyl"}, "about": "Each species is calculated as one molecule in vacuum, in its lowest form found. Molecules are chosen to fill series, and some have never been made.", "series": ["The ions of MCpF, in the gas", "The ions of VCpX, in the gas", "The ions of VCp₂₋ₙFₙ, in the gas", "Ions by the loss of Cp from MCpF, in the gas", "Ions by the loss of Cp from VCpX, in the gas", "Ions by the loss of F from MCpF, in the gas", "Ions by the loss of X from VCpX, in the gas"], "method": {"program": "PySCF 2.15.1, with density fitting. Our own code converges most of its orbitals, by direct minimisation, moves the atoms, and does some of its sums in a faster order.", "structures": "Relaxed in ωB97X-D3(BJ) and def2-TZVP (def2-SVP on C and H past 12 atoms), with core potentials beyond Kr, and with diffuse s and p functions for an anion. Differences of its forces gave the harmonic vibrations. Hirshfeld's charges and spins rest on spherical, spin-restricted Hartree–Fock atoms in their ground configurations, with fractional fillings.", "search": "A neutral's shapes, conformers and spins were searched with the learned potential OrbMol-v2, and then with DFT. Each ion was relaxed in its likely spins, first in def2-SVP, from the neutral's structure, from forms that the potential proposed and, with up to 8 atoms, from stretched and bent ones. It's the lowest form that any start reached, even if its bonds changed. Other isomers weren't searched for, and may lie lower.", "energies": "Differences of single points on those structures, with all electrons and scalar relativity (X2C), in x2c-TZVPPall with diffuse s, p and d functions (on H, x2c-TZVPall with a diffuse s). Each electronic state is the lowest found in ωB97X-D3(BJ), and the other methods start from it. Open shells are unrestricted, and so is a singlet where that was found to lower it. The main method is ωB97M-V, whose VV10 term is added after convergence, and B2GP-PLYP is a double hybrid. Each species has the spin that is lowest in ωB97M-V, unless all three other functionals put another lower. PBE0, and r²SCAN more so, tend to spread a hole or an extra electron too widely, which makes such ions too stable. An anion counts only if it holds its electron, in ωB97M-V and at its own structure, since the energy of one that doesn't depends on the basis.", "CCSD(T)": "On BHandHLYP's determinant of the same state, in x2c-QZVPPall with diffuse s to f functions (on H, x2c-TZVPPall with diffuse s and p). The empty orbitals are cut to the natural ones with fillings over about 10⁻⁴, and MP2 adds the rest. The valence is correlated, with the outer core of groups 1 to 12 and the filled d shell of groups 13 and 14. It isn't extrapolated to a complete basis.", "shared_terms": "Every method's value includes the same spin–orbit shift, from two-component X2C with Boettger's screening, in a split-valence basis, with 30% exact and 70% non-collinear Slater exchange, whose spin part is scaled where a transition metal's spin would otherwise change. In tests that scaling itself lowered a state by up to 0.14 eV (2% of an ionisation energy), and which states had it isn't recorded. The shift can also miss much of a degenerate level's lowering, which matters most in small radicals of heavy metals. Adiabatic values and thresholds are for 0 K, with the same unscaled zero-point energies. Vertical ones have none. An affinity is positive where the anion lies below the neutral.", "neutrals_whose_search_was_refined_in_PBE0-D3(BJ)_in_dft": ["VCpF", "VF", "Cp", "VCp"]}, "checks_against_measurements": ["On 24 measured vertical ionisation energies of transition metals' compounds (d⁰ and d¹⁰ halides and oxides, metallocenes and two carbonyls), ωB97M-V is off by a mean of 0.22 eV (2.3%), which passes the limit of 5% that was set beforehand, as do its trends. It had no case like this one, so this counts as unchecked.", "On 23 measured adiabatic ionisation energies of transition metals' compounds (small oxides, carbonyls, Cp compounds and three monofluorides), ωB97M-V is off by a mean of 0.22 eV (2.9%), which passes the limit of 5% that was set beforehand, as do its trends. It had no case like this one, so this counts as unchecked.", "On 36 measured adiabatic electron affinities of transition metals' compounds (mostly oxides and carbonyls, with only two halides), ωB97M-V is off by a mean of 0.20 eV (9.8%), which passes the limit of 12% that was set beforehand, as do its trends. It had no case like this one, so this counts as unchecked.", "On 14 measured vertical detachment energies (two thirds of them of metal halides' closed-shell anions), ωB97M-V is off by a mean of 0.13 eV (2.7%), but that is too few to judge. It gave no value for 1 more. Its mean signed error is -2.0%, and its largest is 0.22 eV. Its differences between related molecules are 17% off, and 5 of the 5 that are clearly not zero have the right sign. The other methods' mean errors are PBE0-D3(BJ) 11.1% on 14, r²SCAN-D4 15.0% on 14, B2GP-PLYP-D3(BJ) 5.4% on 14, CCSD(T) 1.2% on 14.", "On 16 measured thresholds of dissociative ionisation (of halomethanes, three hydrides and three carbonyls), ωB97M-V is off by a mean of 0.25 eV (2.1%), which passes the limit of 3% that was set beforehand, as do its trends. It had no case like this one, so this counts as unchecked.", "Vertical affinities and the other thresholds have no check of their own."], "check_of_the_search": "120 of these molecules, of up to 25 atoms, were drawn at random and calculated again from other starts, with twice the search. Of 63 main-group ones, 59 kept their ionisation energies and adiabatic affinity within 0.05 eV (about 0.5% of an ionisation energy), and in 1 a value changed by over 0.2 eV or only one search found the ion. Of 57 with a transition metal, 54 kept their ionisation energies and adiabatic affinity within 0.05 eV (about 0.5% of an ionisation energy), and in none a value changed by over 0.2 eV or only one search found the ion.", "check_in_a_second_code": "Psi4 1.11 repeated ωB97M-V's single points for 56 small molecules drawn at random, from its own first guess and with no search for the electronic state. Of 99 adiabatic ionisation energies and affinities, 88 agree within 0.02 eV (about 0.2% of an ionisation energy, or 1% of an affinity), and 9 differ by over 0.1 eV. In 8 of those Psi4's total energies are the higher, as they would be if it stopped in a higher state. The median difference is 0.3 meV. ", "doubts": ["Some of these results are doubtful; see the notes after them."], "ionisation": {"vertical_ionisation_energy": {"eV": {"ωB97M-V": 7.43, "PBE0-D3(BJ)": 7.41, "r²SCAN-D4": 7.41, "B2GP-PLYP-D3(BJ)": 7.36, "CCSD(T)": 7.47}, "agreement": "They agree on its sign, and span 0.11 eV (1% of ωB97M-V's).", "of_which_eV": {"spin–orbit": 0.0}}, "adiabatic_ionisation_energy": {"eV": {"ωB97M-V": 7.27, "PBE0-D3(BJ)": 7.23, "r²SCAN-D4": 7.24, "B2GP-PLYP-D3(BJ)": 7.21, "CCSD(T)": 7.29}, "agreement": "They agree on its sign, and span 0.08 eV (1% of ωB97M-V's).", "of_which_eV": {"zero-point": 0.03, "spin–orbit": 0.0}}, "the_ion's_relaxation_from_the_neutral's_structure_in_ωB97M-V_eV": -0.2, "the_orbital_that_is_emptied_in_ωB97M-V": {"percent_on": {"V 3d": 70, "V 4s": 20, "F 2p": 6}, "rms_radius_Å": 1.3, "without_that_electron_it_is_a": "triplet"}}, "attachment": {"adiabatic_electron_affinity": {"eV": {"ωB97M-V": -0.12, "PBE0-D3(BJ)": -0.03, "r²SCAN-D4": 0.06, "B2GP-PLYP-D3(BJ)": -0.13, "CCSD(T)": -0.08}, "agreement": "They disagree on its sign, and span 0.19 eV (158% of ωB97M-V's).", "of_which_eV": {"zero-point": 0.05, "spin–orbit": 0.0}}, "anion's_vertical_detachment_energy": {"eV": {"ωB97M-V": 0.21, "PBE0-D3(BJ)": 0.38, "r²SCAN-D4": 0.47, "B2GP-PLYP-D3(BJ)": 0.25, "CCSD(T)": 0.36}, "agreement": "They agree on its sign, and span 0.26 eV (124% of ωB97M-V's).", "of_which_eV": {"spin–orbit": 0.0}}, "the_extra_electron's_orbital_in_the_relaxed_anion_in_ωB97M-V": {"percent_on": {"V 4s": 38, "V 3d": 33, "C 2p": 5, "beyond the free atoms' filled and partly filled shells": 21}, "rms_radius_Å": 2.6, "without_that_electron_it_is_a": "quartet"}, "notes": ["At the neutral's structure, VCpF⁻ isn't bound in these calculations, so no vertical affinity is given.", "In ωB97M-V the anion lies above the neutral and a free electron, so it's at best metastable.", "With its dipole of 2.8 D in ωB97M-V, the neutral may hold an electron very weakly at its own structure, farther out than these bases reach."]}, "breaking": {"a_threshold_is": "The least energy that an electron has to bring, for two parts at rest in their lowest forms. An ion can appear later than that, since no barrier or rate of breaking is calculated, and attachment happens only at the molecule's resonances, which aren't calculated either. A negative threshold means that the step gives out energy. To break a bond into neutrals or an ion pair, an electron usually has to excite the molecule first, which can take several eV more than the energy given. Only the breaks that are listed were calculated, and another, such as one within a ligand or the loss of H2 or HX, may need less.", "breaks": [{"parts": [{"species": "VF", "name": "vanadium monofluoride", "spins": {"VF": "quintet", "VF⁺": "quartet", "VF⁻": "quartet"}, "in_ωB97M-V_eV": {"adiabatic ionisation energy": 7.32, "adiabatic electron affinity": 0.94}}, {"species": "Cp", "name": "cyclopentadienyl radical", "spins": {"Cp": "doublet", "Cp⁺": "triplet", "Cp⁻": "singlet"}, "in_ωB97M-V_eV": {"adiabatic ionisation energy": 8.32, "adiabatic electron affinity": 1.78}}], "thresholds": [{"bond dissociation energy at 0 K": "VCpF → VF + Cp", "eV": {"ωB97M-V": 4.55, "PBE0-D3(BJ)": 4.5, "r²SCAN-D4": 4.48, "B2GP-PLYP-D3(BJ)": 4.66, "CCSD(T)": 4.86}, "agreement": "They agree on its sign, and span 0.38 eV (8% of ωB97M-V's).", "of_which_eV": {"zero-point": -0.18, "spin–orbit": 0.0}}, {"dissociative ionisation": "e⁻ + VCpF → VF⁺ + Cp + 2 e⁻", "eV": {"ωB97M-V": 11.87, "PBE0-D3(BJ)": 11.99, "r²SCAN-D4": 12.09, "B2GP-PLYP-D3(BJ)": 11.96, "CCSD(T)": 12.23}, "agreement": "They agree on its sign, and span 0.36 eV (3% of ωB97M-V's).", "of_which_eV": {"zero-point": -0.17, "spin–orbit": 0.0}, "dissociation_energy_of_VCpF⁺_into_these_in_ωB97M-V_eV": 4.61}, {"dissociative ionisation": "e⁻ + VCpF → VF + Cp⁺ + 2 e⁻", "eV": {"ωB97M-V": 12.87, "PBE0-D3(BJ)": 12.74, "r²SCAN-D4": 12.67, "B2GP-PLYP-D3(BJ)": 12.84, "CCSD(T)": 13.25}, "agreement": "They agree on its sign, and span 0.58 eV (5% of ωB97M-V's).", "of_which_eV": {"zero-point": -0.1, "spin–orbit": 0.0}, "dissociation_energy_of_VCpF⁺_into_these_in_ωB97M-V_eV": 5.61}, {"dissociative attachment": "e⁻ + VCpF → VF⁻ + Cp", "eV": {"ωB97M-V": 3.62, "PBE0-D3(BJ)": 3.75, "r²SCAN-D4": 3.8, "B2GP-PLYP-D3(BJ)": 3.76, "CCSD(T)": 3.82}, "agreement": "They agree on its sign, and span 0.20 eV (6% of ωB97M-V's).", "of_which_eV": {"zero-point": -0.18, "spin–orbit": 0.0}, "dissociation_energy_of_VCpF⁻_into_these_in_ωB97M-V_eV": 3.5}, {"dissociative attachment": "e⁻ + VCpF → VF + Cp⁻", "eV": {"ωB97M-V": 2.77, "PBE0-D3(BJ)": 2.77, "r²SCAN-D4": 2.79, "B2GP-PLYP-D3(BJ)": 2.82, "CCSD(T)": 3.05}, "agreement": "They agree on its sign, and span 0.28 eV (10% of ωB97M-V's).", "of_which_eV": {"zero-point": -0.18, "spin–orbit": 0.0}, "dissociation_energy_of_VCpF⁻_into_these_in_ωB97M-V_eV": 2.65}, {"ion pair": "e⁻ + VCpF → VF⁺ + Cp⁻ + e⁻", "eV": {"ωB97M-V": 10.09, "PBE0-D3(BJ)": 10.26, "r²SCAN-D4": 10.4, "B2GP-PLYP-D3(BJ)": 10.12, "CCSD(T)": 10.42}, "agreement": "They agree on its sign, and span 0.33 eV (3% of ωB97M-V's).", "of_which_eV": {"zero-point": -0.17, "spin–orbit": 0.0}}]}, {"parts": [{"species": "VCp", "name": "(cyclopentadienyl)vanadium", "spins": {"VCp": "quintet", "VCp⁺": "quartet", "VCp⁻": "sextet"}, "in_ωB97M-V_eV": {"adiabatic ionisation energy": 5.54, "adiabatic electron affinity": 0.37}}, {"species": "F", "name": "fluorine atom", "spins": {"F": "doublet", "F⁺": "triplet", "F⁻": "singlet"}, "in_ωB97M-V_eV": {"adiabatic ionisation energy": 17.43, "adiabatic electron affinity": 3.34}}], "thresholds": [{"bond dissociation energy at 0 K": "VCpF → VCp + F", "eV": {"ωB97M-V": 6.7, "PBE0-D3(BJ)": 6.51, "r²SCAN-D4": 6.69, "B2GP-PLYP-D3(BJ)": 6.63, "CCSD(T)": 6.7}, "agreement": "They agree on its sign, and span 0.19 eV (3% of ωB97M-V's).", "of_which_eV": {"zero-point": -0.06, "spin–orbit": 0.0}}, {"dissociative ionisation": "e⁻ + VCpF → VCp⁺ + F + 2 e⁻", "eV": {"ωB97M-V": 12.23, "PBE0-D3(BJ)": 12.15, "r²SCAN-D4": 12.37, "B2GP-PLYP-D3(BJ)": 12.25, "CCSD(T)": 12.39}, "agreement": "They agree on its sign, and span 0.24 eV (2% of ωB97M-V's).", "of_which_eV": {"zero-point": -0.04, "spin–orbit": 0.0}, "dissociation_energy_of_VCpF⁺_into_these_in_ωB97M-V_eV": 4.97}, {"dissociative ionisation": "e⁻ + VCpF → VCp + F⁺ + 2 e⁻", "eV": {"ωB97M-V": 24.13, "PBE0-D3(BJ)": 23.94, "r²SCAN-D4": 24.22, "B2GP-PLYP-D3(BJ)": 24.0, "CCSD(T)": 24.03}, "agreement": "They agree on its sign, and span 0.28 eV (1% of ωB97M-V's).", "of_which_eV": {"zero-point": -0.06, "spin–orbit": 0.0}, "dissociation_energy_of_VCpF⁺_into_these_in_ωB97M-V_eV": 16.86}, {"dissociative attachment": "e⁻ + VCpF → VCp⁻ + F", "eV": {"ωB97M-V": 6.32, "PBE0-D3(BJ)": 6.11, "r²SCAN-D4": 6.11, "B2GP-PLYP-D3(BJ)": 6.27, "CCSD(T)": 6.39}, "agreement": "They agree on its sign, and span 0.28 eV (4% of ωB97M-V's).", "of_which_eV": {"zero-point": -0.14, "spin–orbit": -0.01}, "dissociation_energy_of_VCpF⁻_into_these_in_ωB97M-V_eV": 6.2}, {"dissociative attachment": "e⁻ + VCpF → VCp + F⁻", "eV": {"ωB97M-V": 3.36, "PBE0-D3(BJ)": 3.29, "r²SCAN-D4": 3.41, "B2GP-PLYP-D3(BJ)": 3.28, "CCSD(T)": 3.36}, "agreement": "They agree on its sign, and span 0.13 eV (4% of ωB97M-V's).", "of_which_eV": {"zero-point": -0.06, "spin–orbit": 0.0}, "dissociation_energy_of_VCpF⁻_into_these_in_ωB97M-V_eV": 3.24}, {"ion pair": "e⁻ + VCpF → VCp⁺ + F⁻ + e⁻", "eV": {"ωB97M-V": 8.9, "PBE0-D3(BJ)": 8.93, "r²SCAN-D4": 9.09, "B2GP-PLYP-D3(BJ)": 8.9, "CCSD(T)": 9.05}, "agreement": "They agree on its sign, and span 0.19 eV (2% of ωB97M-V's).", "of_which_eV": {"zero-point": -0.04, "spin–orbit": 0.0}}]}], "notes": ["In ωB97M-V the lowest dissociative ionisation here is e⁻ + VCpF → VF⁺ + Cp + 2 e⁻, at 11.87 eV. It's the lowest in the other methods too.", "In ωB97M-V the lowest dissociative attachment here is e⁻ + VCpF → VF + Cp⁻, at 2.77 eV. It's the lowest in the other methods too."]}, "structures": [{"species": "VCpF", "spin": "quartet", "⟨S²⟩_in_ωB97M-V": 3.76, "spins_relaxed": ["doublet", "quartet"], "in_ωB97X-D3(BJ)": {"parts": [{"part": "V", "count": 1, "Hirshfeld_charge_e": 0.38, "Hirshfeld_spin": 2.77}, {"part": "Cp", "count": 1, "distances_Å": {"V–C": [2.266, 2.266, 2.266, 2.266, 2.266]}, "Hirshfeld_charge_e": -0.06, "Hirshfeld_spin": 0.21}, {"part": "F", "count": 1, "distances_Å": {"V–F": 1.823}, "Hirshfeld_charge_e": -0.32, "Hirshfeld_spin": 0.02}], "angles_degrees": {"Cp–V–F": [180]}, "zero_point_energy_eV": 2.357, "atoms_Å": "V 0.000 0.000 0.000; C -1.144 -1.683 -0.997; C -1.006 -0.626 -1.931; C -1.693 0.503 -1.420; C -2.255 0.144 -0.170; C -1.916 -1.206 0.091; H -0.724 -2.674 -1.092; H -0.462 -0.670 -2.864; H -1.765 1.470 -1.895; H -2.831 0.791 0.475; H -2.188 -1.771 0.972; F 1.524 0.543 0.839"}}, {"species": "VCpF⁺", "spin": "triplet", "⟨S²⟩_in_ωB97M-V": 2.03, "spins_relaxed": ["singlet", "triplet", "quintet"], "electronic_energies_of_other_low_spins_over_this_one_eV": {"singlet": {"ωB97M-V": 0.41, "PBE0-D3(BJ)": 0.31, "r²SCAN-D4": 0.13, "B2GP-PLYP-D3(BJ)": 0.34, "note": "This is a mixture of spins (⟨S²⟩ is 1.00 in ωB97M-V), so the pure singlet's gap may differ much. It's probably about twice as large."}}, "starts_relaxed": {"by the learned potential": 40, "by DFT": 5}, "in_ωB97X-D3(BJ)": {"parts": [{"part": "V", "count": 1, "Hirshfeld_charge_e": 0.75, "Hirshfeld_spin": 1.99}, {"part": "Cp", "count": 1, "distances_Å": {"V–C": [2.219, 2.219, 2.219, 2.22, 2.22]}, "Hirshfeld_charge_e": 0.42, "Hirshfeld_spin": 0.03}, {"part": "F", "count": 1, "distances_Å": {"V–F": 1.711}, "Hirshfeld_charge_e": -0.18, "Hirshfeld_spin": -0.02}], "angles_degrees": {"Cp–V–F": [180]}, "zero_point_energy_eV": 2.391, "atoms_Å": "V 0.000 0.000 0.000; C -1.091 -1.669 -0.974; C -0.958 -0.607 -1.908; C -1.649 0.521 -1.391; C -2.210 0.156 -0.138; C -1.865 -1.197 0.119; H -0.654 -2.654 -1.066; H -0.403 -0.642 -2.836; H -1.711 1.497 -1.855; H -2.774 0.805 0.519; H -2.121 -1.761 1.007; F 1.429 0.512 0.789"}}, {"species": "VCpF⁻", "spin": "quintet", "⟨S²⟩_in_ωB97M-V": 6.01, "spins_relaxed": ["singlet", "triplet", "quintet"], "electronic_energies_of_other_low_spins_over_this_one_eV": {"triplet": {"ωB97M-V": -0.11, "PBE0-D3(BJ)": 0.06, "r²SCAN-D4": 0.16, "B2GP-PLYP-D3(BJ)": 0.03, "note": "This is a mixture of spins (⟨S²⟩ is 2.68 in ωB97M-V), so the pure triplet's gap may differ much."}, "singlet": {"ωB97M-V": 0.33, "PBE0-D3(BJ)": 0.61, "r²SCAN-D4": 0.48, "B2GP-PLYP-D3(BJ)": 0.21, "note": "This is a mixture of spins (⟨S²⟩ is 1.00 in ωB97M-V), so the pure singlet's gap may differ much."}}, "starts_relaxed": {"by the learned potential": 40, "by DFT": 5}, "in_ωB97X-D3(BJ)": {"parts": [{"part": "V", "count": 1, "Hirshfeld_charge_e": -0.15, "Hirshfeld_spin": 3.56}, {"part": "Cp", "count": 1, "distances_Å": {"V–C": [2.34, 2.341, 2.342, 2.35, 2.363]}, "Hirshfeld_charge_e": -0.44, "Hirshfeld_spin": 0.38}, {"part": "F", "count": 1, "distances_Å": {"V–F": 1.896}, "Hirshfeld_charge_e": -0.41, "Hirshfeld_spin": 0.07}], "angles_degrees": {"Cp–V–F": [136]}, "zero_point_energy_eV": 2.308, "atoms_Å": "V 0.000 0.000 0.000; C -1.517 -1.569 -0.849; C -1.438 -0.504 -1.777; C -1.931 0.664 -1.142; C -2.336 0.316 0.171; C -2.068 -1.059 0.355; H -1.198 -2.586 -1.021; H -1.043 -0.563 -2.780; H -1.985 1.650 -1.583; H -2.726 0.995 0.917; H -2.235 -1.622 1.264; F 0.763 0.886 1.492"}}], "notes_on_the_results": {"doubts": ["ωB97M-V is 0.38 eV from CCSD(T) for e⁻ + VCpF → VF + Cp⁺ + 2 e⁻ (and over 0.35 eV for 1 more threshold), so the main value is unsure.", "The methods disagree on the spin of VCpF⁻: the triplet is lower in ωB97M-V, by up to 0.11 eV. The relaxed VCpF⁻ is taken as the quintet in every method.", "The methods disagree on the spin of VCp⁻: the quartet is lower in ωB97M-V, by up to 0.10 eV. The relaxed VCp⁻ is taken as the sextet in every method.", "The methods disagree on the spin of VCp⁻: in CCSD(T) the quartet, at the neutral's structure, is 0.18 eV below the relaxed sextet that is given, in electronic energy."]}, "run_times": ["ωB97X-D3(BJ) relaxations of a neutral species, with its vibrations, and its single points in four functionals and with spin–orbit coupling, and its ions at that structure, its Hartree–Fock orbitals and its dipole in small fields, in PySCF, 2 runs (11 to 12 atoms): 1,278 to 1,676 s each on 8 vCPUs (AMD EPYC).", "CCSD(T) in a quadruple-zeta basis, in PySCF, 11 runs (11 to 12 atoms): 958 to 6,569 s each on 16 vCPUs (AMD EPYC, Intel Xeon).", "search over the ions' shapes, conformers and spins, with the learned potential OrbMol-v2, 3 runs (10 to 12 atoms): 28 to 78 s each on 4 vCPUs (AMD EPYC).", "ωB97X-D3(BJ) relaxations of a cation, with its vibrations, and its single points in four functionals and with spin–orbit coupling, in PySCF, 2 runs (11 to 12 atoms): 1,054 to 1,258 s each on 8 vCPUs (AMD EPYC, Intel Xeon).", "ωB97X-D3(BJ) relaxations of an anion, with its vibrations, and its single points in four functionals and with spin–orbit coupling, in PySCF, 2 runs (11 to 12 atoms): 1,648 to 2,730 s each on 8 vCPUs (AMD EPYC).", "ωB97X-D3(BJ) relaxations of a neutral species, with its vibrations, and its single points in four functionals and with spin–orbit coupling, and its ions at that structure, its Hartree–Fock orbitals and its dipole in small fields, in PySCF, 3 runs (1 to 10 atoms): 14 to 519 s each on 4 vCPUs (AMD EPYC).", "CCSD(T) in a quadruple-zeta basis, in PySCF, 6 runs (1 to 2 atoms): 7 to 147 s each on 4 vCPUs (AMD EPYC).", "ωB97X-D3(BJ) relaxations of a cation, with its vibrations, and its single points in four functionals and with spin–orbit coupling, in PySCF, 3 runs (1 to 10 atoms): 10 to 537 s each on 4 vCPUs (AMD EPYC).", "ωB97X-D3(BJ) relaxations of an anion, with its vibrations, and its single points in four functionals and with spin–orbit coupling, in PySCF, 3 runs (1 to 10 atoms): 13 to 441 s each on 4 vCPUs (AMD EPYC).", "CCSD(T) in a quadruple-zeta basis, in PySCF, 3 runs (10 atoms): 145 to 487 s each on 8 vCPUs (AMD EPYC, Intel Xeon)."]}